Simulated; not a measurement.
{"formula": "YZrRuIr", "space_group": "P4mm", "property": "orbital make-up of the electronic states", "method": {"name": "r²SCAN, with Löwdin's projections of the states", "program": "our DFT code", "known_error": "In our tests on 61 crystals, our DFT code and VASP agreed within 0.05 eV on a centre and 1 point on a share nine times in ten, but another choice of orbitals often changes a share by 10 to 60% of itself, and typically moves a centre by 0.1 eV, or by 0.3 for an early metal's d and 0.7 for a metal's p."}, "notes": ["Our DFT code projects the states on free atoms' orbitals, made orthogonal by Löwdin's method, and our own script averages over energy, so counts and shares are approximate.", "A shell's centre is the mean energy of the middle 80% of its filled states, over all its element's atoms, and its marks are the means around their 10% and 90% points. Its count includes its share of the bonds, so a formally empty shell has one too.", "Energies are from the Fermi level, and states are counted down to −12 eV, or −17 for Y 4d and Zr 4d. A shell may have gaps between its marks, so its centre is a mean and needn't be a level. Weight in a distant band can pull a mark far out, and the centre too.", "Densities of states are of both spins, and are converged to about 5%, except beside narrow peaks and in dips. Those at the Fermi level are averaged over about 0.1 eV, so beside a steep edge they take in its tail.", "The rest of the states lies in shells that aren't named, such as most elements' outer s, or in no orbital, as between the atoms. Most metals' empty p shells aren't projected on, so their neighbours' counts and shares take in part of that weight.", "The d shell of Y is wide enough to take in part of the neighbours' states, so its weight in the filled states and at the Fermi level can be too high.", "These states are calculated without spin–orbit coupling, which would split Ir 5d."], "structure": {"cell": {"a": 3.341, "c": 6.704}, "sites": [["Y", "1a", 0, 0, 0], ["Zr", "1a", 0, 0, 0.4963], ["Ru", "1b", 0.5, 0.5, 0.2709], ["Ir", "1b", 0.5, 0.5, 0.7292]], "relaxed_in": "r²SCAN", "starting_structure": "a calculated one from the Alexandria database"}, "values": {"filled_shells": {"Y 4d": {"electrons_per_atom": 2.1, "centre_eV": -2.66, "lower_mark_eV": -4.5, "upper_mark_eV": -1.0}, "Zr 4d": {"electrons_per_atom": 2.8, "centre_eV": -3.11, "lower_mark_eV": -4.7, "upper_mark_eV": -1.2}, "Ru 4d": {"electrons_per_atom": 7.4, "centre_eV": -2.3, "lower_mark_eV": -3.8, "upper_mark_eV": -1.3}, "Ir 5d": {"electrons_per_atom": 8.1, "centre_eV": -3.06, "lower_mark_eV": -4.4, "upper_mark_eV": -1.4}}, "states_at_the_fermi_level_per_eV_per_atom": 0.27, "mean_states_per_eV_per_atom_in_ranges_from_the_fermi_level": {"−1.5 to 0 eV": 0.59, "−0.3 to 0 eV": 0.27, "0 to 0.3 eV": 0.32, "0 to 1.5 eV": 0.78}, "shares_at_the_fermi_level_percent": {"Ir 5d": 34, "Y 4d": 17, "Zr 4d": 15, "Ru 4d": 14, "the rest": 20}, "states_at_the_fermi_level_per_eV_per_atom_of_its_element": {"Y 4d": 0.19, "Zr 4d": 0.15, "Ru 4d": 0.15, "Ir 5d": 0.36}}, "ground_state": {"method": "r²SCAN", "program": "our DFT code", "energy_above_hull_meV_per_atom": 41, "magnetic_order": "none"}, "notes_on_the_results": {"notes": ["Within 1.5 eV of the Fermi level the density of states, per eV and atom and averaged over about 0.1 eV, is highest (1.58) at −1.45 eV. Within 1.5 eV of the Fermi level it is lowest (0.23) at −0.05 eV."]}, "run_times": {"this_property": ["Our DFT code, r²SCAN single point with density of states (4 atoms, 726 k-points, 4,000-point k-mesh for the density of states): 26 s on 4 vCPUs (AMD EPYC)."]}}